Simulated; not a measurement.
{"formula": "K3(B12H12)I", "space_group": "R-3m", "property": "dielectric response", "method": {"name": "r²SCAN perturbation theory, at 0 K", "program": "dft", "known_error": "In our tests against measurements, in r²SCAN, electronic permittivities of main-group and closed-shell compounds were typically 4% too high (65 crystals), and static ones under 20 were 4% off (85, mostly measured at room temperature)."}, "notes": ["Harmonic stretches of bonds to H lie several per cent above the real ones.", "The indices and the reflectance, at normal incidence, hold well below the gap and above the vibrations, and the polarisability is by Clausius and Mossotti's relation. A single permittivity is a mean over directions, and the single index and the reflectance follow from the mean electronic permittivity. The principal indices are listed lowest first, and the birefringence is their spread.", "Tensors have x along a and y in the plane of a and b, and a Born tensor is that of the atom at its site's listed position, with a row for each direction of the field. An element's sites are numbered in the structure's order.", "The listed frequencies are harmonic, at Γ and transverse, with each degenerate set given once, and a negative one is imaginary. Stability away from Γ wasn't calculated.", "The values leave out spin–orbit coupling.", "The remaining notes are on the crystal's structure and ground state.", "The gap in r²SCAN is typically 20 to 30% too narrow, by our tests.", "With spin–orbit coupling a gap in r²SCAN is usually too narrow, so it needn't be nearer the real one than the gap without."], "caution": "Some of these results are doubtful; see the notes after them.", "values": {"static_permittivity": 9.36, "electronic_permittivity": 2.92, "ionic_permittivity": 6.43, "refractive_index": 1.71, "principal_refractive_indices": [1.706, 1.712, 1.712], "birefringence": 0.007, "reflectance_below_the_gap": 0.069, "electronic_polarisability_Å3_per_formula_unit": 31.3, "static_permittivity_tensor": [[9.73, 0, 0], [0, 9.73, 0], [0, 0, 8.61]], "electronic_permittivity_tensor": [[2.93, 0, 0], [0, 2.93, 0], [0, 0, 2.91]], "born_charges_e": [{"site": "K", "mean": 1.28, "tensor": [[1.24, 0, 0], [0, 1.32, 0.14], [0, 0.15, 1.27]]}, {"site": "B1", "mean": 0.04, "tensor": [[0.01, -0.07, -0.17], [-0.07, -0.08, 0.1], [-0.21, 0.12, 0.19]]}, {"site": "B2", "mean": 0.06, "tensor": [[0.25, -0.19, 0.07], [-0.19, 0.03, -0.04], [0.06, -0.03, -0.11]]}, {"site": "H1", "mean": -0.26, "tensor": [[-0.2, 0.03, 0.17], [0.03, -0.16, -0.1], [0.17, -0.1, -0.41]]}, {"site": "H2", "mean": -0.29, "tensor": [[-0.49, 0.2, -0.08], [0.2, -0.25, 0.04], [-0.06, 0.04, -0.14]]}, {"site": "I", "mean": -1.14, "tensor": [[-1.2, 0, 0], [0, -1.2, 0], [0, 0, -1.0]]}], "infrared_active_frequencies_cm-1": [40, 58, 61, 69, 71, 121, 125, 542, 554, 727, 728, 760, 771, 773, 780, 876, 895, 950, 971, 1074, 1095, 2535, 2546, 2579, 2587], "permittivity_that_each_adds": [1.77, 0.15, 1.02, 1.69, 1.44, 0.05, 0.27, 0.0, 0.0, 0.0, 0.0, 0.0, 0.0, 0.0, 0.0, 0.0, 0.0, 0.0, 0.0, 0.0, 0.01, 0.0, 0.02, 0.0, 0.01], "other_optical_frequencies_cm-1": [-42, 43, 124, 550, 589, 594, 597, 686, 691, 693, 765, 768, 779, 789, 793, 894, 951, 953, 962, 963, 969, 973, 990, 993, 994, 2540, 2549, 2587, 2606], "highest_polar_longitudinal_frequency_cm-1": 2600}, "structure": {"cell": {"a": 10.193, "c": 11.193}, "sites": [["K", "9d", 0.5, 0, 0.5], ["B", "18h", 0.0579, 0.9421, 0.3801], ["B", "18h", 0.0939, 0.9061, 0.5285], ["H", "18h", 0.0989, 0.9011, 0.2951], ["H", "18h", 0.1605, 0.8395, 0.55], ["I", "3a", 0, 0, 0]], "relaxed_in": "r²SCAN", "starting_structure": "a measured one from the Crystallography Open Database"}, "ground_state": {"method": "r²SCAN", "program": "dft", "energy_above_hull_meV_per_atom": 6, "magnetic_order": "none"}, "notes_on_the_results": {"notes": ["Of the 6.43 that the ions add to the mean permittivity, 1.77 comes from the vibration at 40 cm⁻¹ (kinetic energy 92% K), 1.69 from that at 69 cm⁻¹ (52% K and 44% B) and 1.44 from that at 71 cm⁻¹ (49% B, 32% K and 15% I).", "The lowest optical vibration's kinetic energy is 80% B and 20% H, and the highest one's 91% H.", "The lowest frequency is too near zero to tell whether the crystal would distort, since for such a vibration a real one under 60 cm⁻¹ can't be told from an imaginary one.", "By site, the lowest vibration's kinetic energy is 58% B2, 22% B1 and 15% H2.", "The structure's symmetry forbids piezoelectricity."]}, "run_times": {"this_property": ["r²SCAN DFPT Γ-point phonons, permittivity and Born charges with their ground state (28 atoms, 32 k-points, further k-points of its own for the field's response): 50 s on 16 vCPUs (AMD EPYC)."]}}